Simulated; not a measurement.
{"formula": "Ge0.75Ag0.25S", "space_group": "Pnma", "property": "random alloy", "of": {"alloy": "Ge1-xAgxS", "x": 0.25}, "method": {"name": "r²SCAN+rVV10 on a special quasirandom cell of 64 atoms, at 0 K and without the entropy of mixing; the gap is HSE06's without spin–orbit coupling, from that cell's highest filled level to its lowest empty one", "program": "The DFT code, and icet 4.0 for the arrangement", "known_error": "In our tests on 80 compounds of Cu or Ag, HSE06 missed the measured gap by 0.35 eV on average, and was usually too narrow."}, "notes": ["The gap is that of one small arrangement, whose outermost levels may lie on a few atoms, so it can differ in a larger cell.", "Ge and Ag differ by an odd number of valence electrons. The cell has no spin and no defect to compensate that, where a real alloy may trap or compensate its carriers.", "The distances are means over each shared site's 3 nearest atoms in the structure that is given, and leave out any bond that the cell has formed since."], "caution": "Some of these results are doubtful; see the notes after them.", "values": {"band_gap_eV": 1.28, "mixing_energy_meV_per_atom": 16.8, "interaction_parameter_eV_per_shared_site": 0.179, "formation_energy_eV_per_atom": -0.199, "density_g_per_cm3": 4.34, "volume_Å3_per_atom": 21.69, "volume_above_vegards_law_percent": 7.3, "mean_lengths_of_the_given_structures_bonds_Å": {"Ge–S": 2.44, "Ag–S": 2.86}}, "structure": {"cell": {"a": 10.968, "b": 3.728, "c": 4.257}, "sites": [[{"Ge": 0.75, "Ag": 0.25}, "4c", 0.1288, 0.25, 0.1887], ["S", "4c", 0.3544, 0.25, 1.0523]], "relaxed_in": "r²SCAN+rVV10", "starting_structure": "one between the relaxed GeS and AgS, both begun in the structure of GeS, which is a measured one from the Crystallography Open Database"}, "ground_state": {"method": "r²SCAN+rVV10", "program": "dft", "energy_above_hull_meV_per_atom": 101}, "notes_on_the_results": {"notes": ["The cell didn't keep the structure that is given, since its atoms moved up to 1.5 Å from their sites and it was strained by 4%, so its values are those of a distorted form.", "AgS relaxes far from this structure, into space group Fm-3m, and the mixing energy and Vegard's law are taken from that form.", "By a learned potential, AgS would distort in this structure and gain 68 meV per atom. Its energy and volume leave that out, while the alloy's cell was free to distort, so the mixing energy may be too low, and the departure from Vegard's law may be the distortion's.", "Among measured and predicted phases the hull is of GeS2 (I-42d), Ag and Ge, and lies 84 meV per atom below those end members.", "Neither end member was found to have moments, and the cell was calculated without spin. Another cell, which was started with parallel spins on Ag, gave a mixing energy of 21.6 meV per atom, at x = 0.25.", "The structure is the supercell's average, in GeS's symmetry, and the atoms lie up to 1.47 Å from its sites. A learned potential took the relaxation's first steps, and DFT finished it.", "The formation energy is relative to diamond Ge, fcc Ag and orthorhombic S₈."]}, "run_times": {"this_property": ["r²SCAN+rVV10 single point (8 atoms, 60 k-points, spin-polarised): 9 s on 4 vCPUs (Intel Xeon 6975P-C).", "r²SCAN+rVV10 relaxation, 2 runs (8 atoms): 16 s (60 k-points, 9 steps) and 24 s (240 k-points, 7 steps) on 4 vCPUs (Intel Xeon 6975P-C).", "r²SCAN+rVV10 single point with band energies, 2 runs (8 atoms, 60 k-points): 5 s (bands at 14 k-points) and 10 s (bands at 100 k-points) on 4 vCPUs (Intel Xeon 6975P-C).", "The learned potential PET-MAD, first guess at the structure, which DFT may not use (8 atoms): 17 s on 4 vCPUs (AMD EPYC).", "r²SCAN+rVV10 single point, 10 runs: from 8 s (8 atoms, 240 k-points, light settings) to 16 s (8 atoms, 560 k-points) on 4 vCPUs (AMD EPYC), summing to 2.0 min.", "r²SCAN+rVV10 single point, 2 runs (64 atoms, 96 k-points): 3.5 min and 6.9 min (spin-polarised) on 16 vCPUs (AMD EPYC).", "r²SCAN+rVV10 relaxation, 9 runs: from 9 s (8 atoms, 270 k-points, 6 steps) to 8.3 min (64 atoms, 36 k-points, spin-polarised, 7 steps) on 16 vCPUs (AMD EPYC), summing to 13 min.", "r²SCAN+rVV10 relaxation (8 atoms, 100 k-points, 3 steps): 11 s on 4 vCPUs (AMD EPYC).", "r²SCAN+rVV10 single point with band energies (2 atoms, 1,296 k-points, bands at 870 k-points): 9 s on 4 vCPUs (AMD EPYC).", "r²SCAN+rVV10 single point with band energies, 3 runs (64 atoms, 18 k-points): from 79 s (bands at 15 k-points) to 3.7 min (bands at 77 k-points) on 16 vCPUs (AMD EPYC), summing to 8.0 min.", "The learned potential PET-OMat, relaxations of the shaken end members, with the choice of their supercell (64 atoms): 2.2 min on 4 vCPUs (AMD EPYC).", "icet and the learned potential PET-OMat, search for a special quasirandom structure, and its relaxation to start DFT from (64 atoms): 1.7 min on 4 vCPUs (AMD EPYC).", "r²SCAN+rVV10 relaxation, unconverged, 10 runs (64 atoms, 36 k-points): from 5.0 min (6 steps) to 13 min (spin-polarised, 6 steps) on 16 vCPUs (AMD EPYC), summing to 76 min.", "HSE06 single point with band energies (64 atoms, 8 k-points, bands at 3 k-points): 3.2 min on 32 vCPUs (Intel Xeon).", "HSE06 single point (64 atoms, 8 k-points): 93 s on 32 vCPUs (Intel Xeon).", "Together these used 32 vCPU-hours.", "Its runs, timed or not, include those on its pure end members."]}}